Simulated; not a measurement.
{"formula": "Li6Nb2O7", "space_group": "P-1", "property": "Seebeck coefficient against doping and temperature", "of": {"carriers": "holes"}, "method": {"name": "Boltzmann equation at a constant relaxation time, on r²SCAN's bands with spin–orbit coupling", "program": "The DFT code and BoltzTraP2 26.3.1", "known_error": "In our tests on 18 doped crystals with gaps under 1 eV in r²SCAN, it missed 76 measured coefficients by 24 μV/K in the median, and nine in ten by under 100."}, "notes": ["BoltzTraP2 interpolated the bands from 670 k-points that symmetry leaves distinct, and misses further points near the edges by about 1 meV.", "Each mass is that of one parabolic band with as many holes and the same conductivity or Seebeck coefficient. Those are of the holes alone, and count the undoped crystal's own among them.", "While one sign of carrier conducts, the coefficient depends on how the relaxation time changes with energy, and not on its length. The second set of values has scattering in proportion to the density of states, which in doped crystals missed measurements by more, nearly always falling short, and sometimes had the wrong sign.", "The highest power factor is sought among the dopings of 10¹⁷ to 10²¹ per cm³ that give the coefficient the carriers' own sign, and leave the Fermi level within 0.5 eV of the gap.", "Doping only moves the Fermi level in the static crystal's bands, which is crude at 10²¹ per cm³. Phonon drag and polarons are left out, and whether the crystal can be so doped or so heated isn't calculated."], "caution": "Some of these results are doubtful; see the notes after them.", "values": {"net_doping_per_cm3": [1e+18, 1e+19, 1e+20, 1e+21], "seebeck_coefficient_microvolt_per_K": {"300 K": [668, 471, 274, 98], "600 K": [117, 422, 341, 150], "900 K": [66, 122, 316, 174]}, "seebeck_coefficient_with_scattering_by_density_of_states_microvolt_per_K": {"300 K": [630, 438, 244, 75], "600 K": [-259, 104, 319, 147], "900 K": [-150, -120, 192, 177]}, "seebeck_coefficient_by_axis_microvolt_per_K": {"best conducting": {"300 K": [669, 471, 274, 99], "600 K": [355, 490, 343, 151], "900 K": [244, 286, 348, 175]}, "second": {"300 K": [662, 467, 270, 84], "600 K": [-468, 164, 323, 131], "900 K": [-354, -373, 173, 160]}, "third": {"300 K": [548, 434, 241, 74], "600 K": [-253, -531, 100, 102], "900 K": [-200, -166, -437, 26]}}, "conductivity_over_relaxation_time_1e18_per_ohm_m_s": {"300 K": [0.024, 0.24, 2.4, 22], "600 K": [0.16, 0.26, 2.1, 20], "900 K": [1.0, 1.1, 2.2, 18]}, "conductivity_over_relaxation_time_by_axis_1e18_per_ohm_m_s": {"best conducting": {"300 K": [0.068, 0.68, 6.7, 61], "600 K": [0.32, 0.7, 6.0, 56], "900 K": [2.1, 2.3, 6.0, 52]}, "second": {"300 K": [0.0041, 0.04, 0.4, 3.3], "600 K": [0.09, 0.055, 0.33, 2.8], "900 K": [0.63, 0.54, 0.39, 2.5]}, "third": {"300 K": [0.00026, 0.0024, 0.023, 0.16], "600 K": [0.062, 0.035, 0.019, 0.12], "900 K": [0.4, 0.37, 0.18, 0.11]}}, "undoped_seebeck_coefficient_microvolt_per_K": {"300 K": 42, "600 K": 50, "900 K": 59}, "undoped_seebeck_coefficient_with_scattering_by_density_of_states_microvolt_per_K": {"300 K": -596, "600 K": -284, "900 K": -152}, "undoped_seebeck_coefficient_by_axis_microvolt_per_K": {"best conducting": {"300 K": 461, "600 K": 300, "900 K": 239}, "second": {"300 K": -769, "600 K": -448, "900 K": -352}, "third": {"300 K": -510, "600 K": -290, "900 K": -203}}, "undoped_conductivity_over_relaxation_time_1e18_per_ohm_m_s": {"300 K": 0.00094, "600 K": 0.16, "900 K": 1.0}, "undoped_conductivity_over_relaxation_time_by_axis_1e18_per_ohm_m_s": {"best conducting": {"300 K": 0.0018, "600 K": 0.3, "900 K": 2.1}, "second": {"300 K": 0.00063, "600 K": 0.1, "900 K": 0.64}, "third": {"300 K": 0.00043, "600 K": 0.068, "900 K": 0.4}}, "undoped_carriers_of_each_sign_per_cm3": {"300 K": 1.8e+16, "600 K": 3.5e+18, "900 K": 2.7e+19}, "fermi_level_below_the_valence_band_top_eV": {"300 K": [-0.14, -0.08, -0.02, 0.08], "600 K": [-0.26, -0.21, -0.09, 0.06], "900 K": [-0.28, -0.27, -0.18, 0.03]}, "conductivity_mass_in_electron_masses": {"300 K": [1.2, 1.2, 1.2, 1.3], "600 K": [1.3, 1.3, 1.3, 1.4], "900 K": [1.5, 1.5, 1.5, 1.5]}, "seebeck_mass_in_electron_masses": {"300 K": [3.9, 3.9, 3.8, 3.5], "600 K": [3.4, 3.4, 3.3, 3.0], "900 K": [2.8, 2.8, 2.8, 2.5]}, "highest_power_factor_over_relaxation_time_1e10_W_per_m_K2_s": {"300 K": 24, "600 K": 45, "900 K": 55}, "doping_at_that_power_factor_per_cm3": {"300 K": 4e+20, "600 K": 7e+20, "900 K": 9e+20}, "seebeck_coefficient_at_that_power_factor_microvolt_per_K": {"300 K": 162, "600 K": 175, "900 K": 184}, "gap_of_these_bands_eV": 0.43}, "structure": {"cell": {"a": 5.154, "b": 5.253, "c": 5.937, "alpha": 85.35, "beta": 70.21, "gamma": 76.77}, "sites": [["Li", "2i", 0.2507, 0.5789, 0.4518], ["Li", "2i", 0.2565, 0.1155, 0.1548], ["Li", "2i", 0.3135, 0.1348, 0.688], ["Nb", "2i", 0.2732, 0.6286, 0.9397], ["O", "1a", 0, 0, 0], ["O", "2i", 0.0015, 0.4837, 0.2298], ["O", "2i", 0.4698, 0.7561, 0.1458], ["O", "2i", 0.4877, 0.7522, 0.6389]], "relaxed_in": "r²SCAN", "starting_structure": "a calculated one from the Open Quantum Materials Database"}, "ground_state": {"method": "r²SCAN", "program": "dft", "energy_above_hull_meV_per_atom": 66, "magnetic_order": "none"}, "notes_on_the_results": {"notes": ["The undoped crystal's own electrons and holes change the coefficient by 10 μV/K or more up to 10¹⁹ per cm³ at 600 K and up to 10²⁰ at 900 K, and the second set's often at heavier doping and lower temperature too. Those values hang on the gap, and on giving electrons and holes the same relaxation time. r²SCAN usually makes a gap too narrow. HSE06 gives these bands a gap of 1.28 eV.", "The bands have a gap of 0.43 eV, against a gap of 0.43 eV without spin–orbit coupling.", "Within 0.3 eV of their top, the valence bands have maxima at the zone-boundary point k = (0, 0.5, 0) (one valley). Here k is in the reciprocal axes of the conventional cell. Valleys with a barrier of under 15 meV between them count as one.", "The undoped values hang on the gap, and the coefficient above all on the assumption that electrons and holes have the same relaxation time. At 300, 600 and 900 K the two sets disagree even in its sign, so the bands alone don't settle it. At 300 K they hold only for a perfect crystal, since a real one's defects can outnumber so few carriers.", "The values without an axis are for grains of all orientations side by side. In so low a symmetry the axes are the conductivity's principal ones, which are found anew at each doping and temperature. It can conduct under 5% as well along the second and along the third as it does at best, so the coefficient there is of little use, and a few carriers of the other sign can set it.", "The remaining notes are on the crystal's structure and ground state.", "In r²SCAN, a gap as narrow as this crystal's is often half the real one, or less."]}, "run_times": {"this_property": ["r²SCAN+SOC single point with band energies, 3 runs (15 atoms, 140 k-points): from 29 s (bands at 141 k-points) to 50 s (bands at 304 k-points) on 16 vCPUs (AMD EPYC), summing to 1.8 min.", "BoltzTraP2, band interpolation and Boltzmann transport (15 atoms, 3 bands, 670 irreducible k-points): 8 s on 4 vCPUs (AMD EPYC).", "BoltzTraP2, band interpolation and search for valleys (15 atoms, 3 bands, 670 irreducible k-points): 5 s on 4 vCPUs (AMD EPYC).", "Together these used 30 vCPU-minutes."]}}